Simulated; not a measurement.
{"formula": "RbAg3TeSe", "space_group": "C2/m", "property": "relaxed structure and formation energy", "method": {"name": "r²SCAN+rVV10", "program": "dft"}, "notes": ["The values with spin–orbit coupling rest on a further run, with no atom moved. All the others leave it out.", "The hull is built from a list of measured and predicted phases of these elements, in the same method. Most of those were relaxed by a learned potential and then loosely by DFT, which in a few left the potential's cell as it was.", "In our tests the cohesive energies of 22 transition metals missed by 0.4 eV per atom on average, and a compound carries its elements' errors in proportion.", "A label such as Ag1 counts that element's sites, in the structure's order.", "The formation energy is relative to bcc Rb, fcc Ag, trigonal Te and trigonal Se.", "r²SCAN+rVV10 puts Cu's and Ag's filled d levels too high, so such a compound's gap is typically 0.6 to 1.1 eV too narrow, and can close."], "caution": "Some of these results are doubtful; see the notes after them.", "values": {"formation_energy_eV_per_atom": -0.462, "energy_above_hull_meV_per_atom": 32, "cohesive_energy_eV_per_atom": 3.05, "band_gap_eV": 0.35, "gap_is_direct": false, "least_direct_gap_eV": 0.44, "density_g_per_cm3": 6.45, "volume_Å3_per_atom": 26.42, "magnetic_order": "none", "formation_energy_with_spin_orbit_eV_per_atom": -0.458, "band_gap_with_spin_orbit_eV": 0.35, "least_direct_gap_with_spin_orbit_eV": 0.44, "dimensions_of_bonding": 3, "is_polar": false, "nearest_neighbours_Å": {"Ag–Se": 2.59, "Ag–Te": 2.75, "Rb–Se": 3.49}, "neighbours": {"Rb": "3 Se (2 at 3.49 and 1 at 3.61 Å) and 4 Te (2 at 3.67 and 2 at 3.81 Å)", "Ag1": "1 Se at 2.70 Å, 2 Te at 2.79 Å and 7 Ag at 2.88 to 3.43 Å", "Ag2": "1 Se at 2.59 Å, 1 Te at 2.82 Å and 5 Ag (1 at 2.84, 2 at 2.89 and 2 at 3.05 Å) [2 more Se at 3.31 Å]", "Ag3": "1 Te at 2.75 Å, 2 Se at 2.80 Å and 6 Ag at 2.84 to 3.43 Å [1 more Te at 3.39 Å]", "Te": "4 Ag (1 at 2.75, 2 at 2.79 and 1 at 2.82 Å) and 4 Rb (2 at 3.67 and 2 at 3.81 Å) [TeAg₄Rb₄ square antiprism]", "Se": "4 Ag (1 at 2.59, 1 at 2.70 and 2 at 2.80 Å) and 3 Rb (2 at 3.49 and 1 at 3.61 Å)"}, "shortest_distances_of_other_pairs_Å": {"Rb–Ag": 3.95}, "lowest_mixture_of_other_formulas": [{"formula": "RbAg3Se2", "space_group": "C2/m", "share_of_atoms": 0.5, "formation_energy_eV_per_atom": -0.509, "structure_is_from": "the Materials Project"}, {"formula": "RbAg3Te2", "space_group": "C2/m", "share_of_atoms": 0.5, "formation_energy_eV_per_atom": -0.451, "structure_is_from": "the Materials Project"}], "energy_above_that_mixture_meV_per_atom": 18}, "structure": {"cell": {"a": 16.809, "b": 4.524, "c": 9.07, "beta": 113.19}, "sites": [["Rb", "4i", 0.1456, 0, 0.0532], ["Ag", "4i", 0.0673, 0, 0.4158], ["Ag", "4i", 0.3068, 0, 0.5649], ["Ag", "4i", 0.4064, 0, 0.3739], ["Te", "4i", 0.482, 0, 0.7804], ["Se", "4i", 0.1999, 0, 0.7063]], "relaxed_in": "r²SCAN+rVV10", "before_relaxation": {"source": "a calculated one, made by putting other elements into a structure from the Materials Project or the Crystallography Open Database and relaxing it with the learned potential PET-OMat", "space_group": "C2/m", "cell": {"a": 17.212, "b": 4.636, "c": 9.234, "beta": 112.86}, "sites": [["Rb", "4i", 0.1411, 0, 0.0511], ["Ag", "4i", 0.0795, 0, 0.4184], ["Ag", "4i", 0.3065, 0, 0.5755], ["Ag", "4i", 0.3979, 0, 0.3689], ["Te", "4i", 0.4819, 0, 0.7669], ["Se", "4i", 0.2005, 0, 0.7119]]}}, "notes_on_the_results": {"notes": ["DFT reaches this structure both by itself and after a learned potential has taken the relaxation's first steps. No distortion of lower symmetry was looked for, except any that an order of spins or orbitals brings, so the crystal may be unstable against one.", "With a gap as narrow as this crystal's, r²SCAN+rVV10 can put the wrong valley lowest, as it does in Ge.", "Through its 2 Te and 1 Se, Ag1 shares corners with 9 Ag (Ag–Se/Te–Ag 63 to 108°). Through its 1 Te and 1 Se, Ag2 shares corners with 6 Ag (Ag–Te/Se–Ag 66 to 113°). Through its 1 Te and 2 Se, Ag3 shares corners with 9 Ag (Ag–Se/Te–Ag 63 to 113°). That count leaves out Rb.", "The crystal lies 32 meV per atom above another structure of this formula, one from our own calculations in space group C2/m too but with its atoms arranged differently. That structure has a formation energy of −0.494 eV per atom and 26.0 Å³ per atom, and is listed with 12 atoms in its primitive cell. On its own mesh of k-points, that structure's gap is 0.3 eV in r²SCAN+rVV10 (a full calculation, which looks between those k-points, may find it up to 1 eV narrower, or closed).", "No moments survive from a start with parallel spins.", "The band gap is indirect, from the zone-boundary point k = (1, 0, −0.5) to Γ. The least direct gap lies at Γ. Here k is in the reciprocal axes of the conventional cell.", "Spin–orbit coupling changes the gap by at most a third, and on average narrows the direct gaps by under a third of the least one, so the bands are taken not to be inverted by it."], "on_the_method": {"known_error": "On compounds with a large volume per atom in our tests, it missed measured formation enthalpies by 0.06 eV per atom and volumes by 1.7% on average. Its competing phases and elements may have used any of our builds. Put on one zero, their energies agreed within 0.13 meV per atom in nine of ten, but about one magnetic run in fifty ended in another state."}}, "run_times": {"relaxation_and_ground_state": ["The learned potential PET-MAD, first guess at the structure, which DFT may not use (12 atoms): 12 s on 4 vCPUs (Intel Xeon).", "r²SCAN+rVV10 single point, 4 runs (12 atoms): from 13 s (48 k-points, light settings) to 34 s (36 k-points, spin-polarised) on 4 vCPUs (Intel Xeon), summing to 1.7 min.", "r²SCAN+rVV10 single point, 4 runs (12 atoms): from 7 s (48 k-points, spin-polarised, light settings) to 11 s (128 k-points) on 16 vCPUs (Intel Xeon), summing to 39 s.", "r²SCAN+rVV10 relaxation, 2 runs (12 atoms): 13 s (36 k-points, 5 steps) and 18 s (64 k-points, 6 steps) on 16 vCPUs (Intel Xeon).", "r²SCAN+rVV10 single point with band energies, 3 runs (12 atoms, 80 k-points): from 12 s (bands at 21 k-points) to 29 s (bands at 142 k-points) on 16 vCPUs (Intel Xeon), summing to 54 s.", "r²SCAN+rVV10+SOC single point with band energies, 2 runs (12 atoms, 48 k-points): 25 s (bands at 12 k-points) and 28 s (with a search for the band edges over many further k-points) on 16 vCPUs (Intel Xeon).", "Together these used 55 vCPU-minutes."]}}